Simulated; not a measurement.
{"formula": "KNa3Ag2As2", "space_group": "Pm", "property": "refractive index and optical absorption", "method": {"name": "r²SCAN by independent particles, moved to HSE06's gap, without excitons, local fields, phonons or spin–orbit coupling", "program": "dft", "known_error": "In our tests on 54 crystals with direct gaps over 1.2 eV, it missed the refractive index measured below the gap by 3% on average, while Abbe numbers were about a quarter too high, and absorption near the edge was often only half the measured."}, "notes": ["The onsets share the error of HSE06's gap. In our tests on 80 compounds of Cu or Ag, HSE06 missed the measured gap by 0.35 eV on average, and was usually too narrow.", "Coordinates of k are in the reciprocal axes of the conventional cell."], "values": {"refractive_index_at_long_wavelengths": 2.93, "electronic_permittivity": 8.58, "refractive_index_at_589_nm": 3.63, "refractive_index_at_589_nm_by_polarisation": {"along b": 3.91, "at 35° from c": 3.1, "at 46° from a": 4.18}, "birefringence_at_long_wavelengths": 0.65, "birefringence_at_589_nm": 1.079, "abbe_number": null, "onset_of_direct_absorption_at_1_per_μm_eV": 1.7, "onset_above_band_gap_eV": 0.51, "onset_of_direct_absorption_at_10_per_μm_eV": 1.87, "direct_absorption_at_589_nm_per_μm": 23, "efficiency_of_an_ideal_solar_cell_0.5_μm_thick_by_direct_absorption_percent": 19.8}, "structure": {"cell": {"a": 5.791, "b": 5.686, "c": 6.108, "beta": 101.01}, "sites": [["K", "1a", 0, 0, 0], ["Na", "1a", 0.3572, 0, 0.6547], ["Na", "1b", 0.0787, 0.5, 0.3675], ["Na", "1b", 0.7156, 0.5, 0.6979], ["Ag", "2c", 0.541, 0.2517, 0.1829], ["As", "1a", 0.8035, 0, 0.4715], ["As", "1b", 0.273, 0.5, 0.8945]], "relaxed_in": "r²SCAN", "starting_structure": "a calculated one from the Open Quantum Materials Database"}, "ground_state": {"method": "r²SCAN", "program": "dft", "energy_above_hull_meV_per_atom": 24, "magnetic_order": "none"}, "notes_on_the_results": {"notes": ["Every transition is moved up by 0.22 eV, which makes the least direct gap 1.52 eV, as in HSE06. The band gap in HSE06 is 1.20 eV, and without phonons nothing is absorbed between the two.", "The transition across r²SCAN's least direct gap, at the zone-boundary point k = (0.5, 0, −0.5), is weak: its Kane energy 2|p|²/m is 0.70 eV, as a mean over polarisations. The first transition at that point whose mean Kane energy is 1 eV or more lies 0.40 eV higher.", "Some polarisation reaches 1 per μm at 1.55 eV, and at 1.82 eV all of them do, a spread of 0.27 eV. The first polarisation lies at 37° from c and the last at 37° from a, 79° apart.", "Up to 9 eV, the mean ε₂, smoothed by 0.1 eV, has a peak of 12 at 3.2 eV.", "Light of 589 nm lies above the direct gap, so the index there is the real part of a complex one, which we haven't tested and which can change fast with the wavelength. The mean index doesn't rise from 656 nm to 486, where it is 4.22 and 3.63, so it has no Abbe number.", "Sunlight (AM1.5G) offers 40.2 mA/cm² above the band gap of 1.20 eV, of which a film 500 nm thick on a mirror, with no reflection at its front, absorbs 24.3 by direct transitions. With only the radiative loss of a perfect absorber with that gap, a film's efficiency would be 19.8%. With so indirect a gap a real film also absorbs with a phonon's help, as silicon does, and could be far more efficient.", "The remaining notes are on the crystal's structure and ground state.", "At its size, the gap in r²SCAN is typically 20 to 40% too narrow, by our tests, and can be under half the real one."]}, "run_times": {"this_property": ["HSE06 single point with band energies (8 atoms, 80 k-points, bands at 4 k-points): 26 s on 16 vCPUs (Intel Xeon).", "r²SCAN single point with independent-particle optics (8 atoms, 168 k-points, 84-point k-mesh for the optics, 89 bands, k·p interpolation between the k-points): 56 s on 4 vCPUs (Intel Xeon).", "r²SCAN single point with independent-particle optics (8 atoms, 168 k-points, 1 k-point for the optics, 13 empty bands): 48 s on 4 vCPUs (Intel Xeon).", "Together these used 14 vCPU-minutes."]}}